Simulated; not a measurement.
{"property": "adsorption energy", "adsorbate": "CpH", "adsorbate_name": "cyclopentadiene", "adsorbate_formula": "C5H6", "surface": "bare Ru(0001)", "series": ["Adsorption of CpH on the close-packed faces of bare metals, changing the metal", "Adsorption of CpH on the metals, nitrides and oxides that meet in selective deposition, changing the surface", "Adsorption of CpH on Ru(0001), changing how the surface is ended"], "definition": "The energy of the slab with one adsorbate, less those of the relaxed clean slab and the free adsorbate, so that a negative one means binding. It has no zero-point, thermal or spin–orbit term.", "method": "Plane-wave PAW DFT, with a dipole correction and Gaussian smearing of 0.2 eV, extrapolated to none. r²SCAN+rVV10 relaxed the slabs at a cutoff of 570 eV with a shifted 2×2 mesh, and their energies are single points with a shifted 3×3 mesh. rev-vdW-DF2 and vdW-DF2 each relaxed the lowest structure and its references again, with no search of its own (so a looser form may be lower in it) and with the slab scaled to its own lattice, at 510 eV (570 for vdW-DF2). The free adsorbate is in a box, at Γ with 0.01 eV of smearing, relaxed from a conformer that the learned potential OrbMol chose. The DFT code's cutoffs are the middle of a smooth edge, and its single points have its search for lower electronic states. The slab's runs have no spin.", "slab": "The slab was cut from the bulk crystal, with 4 atomic layers. The lowest 2 are held at the bulk's places. Its cell has 64 Ru, and one adsorbate on one side, which is 0.99 per nm².", "search": "The learned potential PET-MAD with D3 and another learned potential proposed poses from 240 starts and 54 further moves. DFT took a few steps in 5 trials, and went on to relax 1. The search was for the whole molecule, and didn't look for its reactions, whose products may lie much lower. Starts were put in contact, so a barrier may lie between the gas and a structure here.", "known_errors": "Against 16 measured energies of NH₃ and small organic molecules on Cu, Ag, Au and Pt, r²SCAN+rVV10 failed our check. It missed them by 0.22 eV on average (31% of their mean), always binding too strongly, and changes between like cases by 0.22 eV (42%). The other methods' errors in the energies were 11% in rev-vdW-DF2, 34% in vdW-DF2 and 55% in RPBE (4 cases). Against the RPA on its own structures, on Cu, Ru, Mo and TiN, r²SCAN+rVV10 bound molecules more strongly by 0.42 eV on average (44%, in 38 cases), and atoms and radicals by 0.45 eV (12%, in 17). rev-vdW-DF2 did so by 21% and 13%. In 70 random cases, two searches that were at least as thorough as this one differed by over 0.05 eV in five (by up to 1.2 eV, or about 50%), and in a sixth only one of them found a minimum with the molecule whole. So a lower structure is missed in a few per cent or more. In 25 cases, 1.3 to 2 times the area moved the energy by 0.02 eV on average (1%), and 0.19 at most. On ten metallic faces two more held layers moved CO's and O's energies by 0.06 eV on average (2%), and by 0.13 at most.", "adsorption_energy_eV": {"r²SCAN+rVV10": -2.69, "rev-vdW-DF2": -2.37, "vdW-DF2": -1.0}, "agreement": "The 3 functionals agree on the sign. They span 1.69 eV, or 63% of r²SCAN+rVV10's value.", "log10_of_the_desorption_rate_per_s": {"about": "Only an estimate, which takes the binding energy for the barrier. Its prefactor of 1e16 per second is assumed, and could be off by two or three powers of ten. Each 0.1 eV of error in the energy is about another, and r²SCAN+rVV10 mostly binds too strongly, so the true rate is probably higher, and may lie outside the range. A reaction may come first.", "150 °C": {"r²SCAN+rVV10": -16, "range_over_the_functionals": [-16, 4]}, "300 °C": {"r²SCAN+rVV10": -8, "range_over_the_functionals": [-8, 7]}}, "in_r²SCAN+rVV10": {"geometry": {"about": "A bond here is a distance within 0.4 Å of the sum of two covalent radii, or 0.3 Å with H.", "binding": "5 of its C are each bonded to 1 Ru of the surface; 1 of its H is bonded to 1 Ru of the surface.", "bonds_to_the_surface": {"adsorbate C (which had bonds to 2 C and 1 H) to surface Ru": {"ang": [2.17, 2.17, 2.25, 2.26], "bond_index_ICOBI": [0.47, 0.47, 0.35, 0.35]}, "adsorbate H (which had bonds to 1 C) to surface Ru": {"ang": [1.95], "bond_index_ICOBI": [0.08]}, "adsorbate C (which had bonds to 2 C and 2 H) to surface Ru": {"ang": [2.6], "bond_index_ICOBI": [0.07]}}, "height_of_its_lowest_C_over_the_outermost_Ru_ang": 2.14, "its_most_changed_bonds_free_and_adsorbed_ang": {"C–C": [[1.346, 1.435], [1.346, 1.434], [1.495, 1.515], [1.495, 1.515]], "C–H": [[1.098, 1.141], [1.097, 1.102], [1.08, 1.084], [1.08, 1.084]]}, "largest_move_in_the_slab_but_for_H_ang": {"Ru": 0.12}, "shortest_distance_to_its_periodic_images_ang": 6.48}, "parts_of_the_energy_eV": {"straining_the_slab": 0.25, "straining_the_adsorbate": 1.25, "between_its_periodic_images_without_the_slab": 0.0, "joining_the_two_in_those_shapes": -4.19}, "rVV10's_term_within_the_whole_eV": -0.62, "bader_charges_e": {"net_on_the_adsorbate's_atoms": -0.36, "at_its_closest_bonds_before_and_after": {"adsorbate C (which had bonds to 2 C and 1 H)": [-0.05, -0.13], "adsorbate H (which had bonds to 1 C)": [0.03, -0.04], "adsorbate C (which had bonds to 2 C and 2 H)": [0.02, 0.01], "surface Ru": [-0.06, 0.1]}}, "dipole_of_the_free_adsorbate_debye": 0.54, "work_function_clean_and_covered_eV": [5.15, 4.16], "d_band_centre_of_the_clean_site_from_the_fermi_level_eV": {"Ru": -1.59}, "structure": {"about": "In Å, from the slab's nearest atom, with z along the outward normal.", "cell_ang": [[10.788, 0.0, 0.0], [-5.394, 9.343, 0.0], [0.0, 0.0, 27.0]], "adsorbate": ["C 0.75 -3.10 2.14", "C 1.20 -1.74 2.19", "C 0.00 -0.86 2.46", "C -1.19 -1.76 2.20", "C -0.72 -3.11 2.14", "H 1.33 -3.94 2.51", "H 2.16 -1.48 2.64", "H 0.00 -0.50 3.50", "H -0.01 0.16 1.95", "H -2.15 -1.52 2.65", "H -1.28 -3.96 2.50"], "nearest_atoms_of_the_slab": ["Ru 0.00 0.00 0.00", "Ru -1.36 -2.34 0.11", "Ru 1.37 -2.34 0.11", "Ru 0.00 -4.70 -0.02", "Ru 2.71 -4.71 -0.03", "Ru -2.72 -4.71 -0.02", "Ru 2.73 -0.02 -0.02", "Ru -2.73 -0.02 -0.02", "Ru -1.36 2.34 -0.01", "Ru 1.36 2.34 -0.01", "Ru 4.07 -2.37 -0.01", "Ru -4.07 -2.37 -0.01"]}}, "as_the_other_functionals_relaxed_it": {"rev-vdW-DF2": {"lattice_longer_by_percent": 0.5, "bond_from_its_C_to_Ru_ang": 2.18}, "vdW-DF2": {"lattice_longer_by_percent": 3.6, "binding": "4 of its C are each bonded to 1 Ru of the surface.", "bond_from_its_C_to_Ru_ang": 2.31}}, "orbital_levels_from_the_vacuum_eV": {"about": "An empty level within 1.2 eV of the vacuum is left out.", "r²SCAN+rVV10": {"free_adsorbate": {"highest_filled": -5.47, "lowest_empty": -1.32}}}, "runs_below": "They are those on the slab with its adsorbate, and any that ran out of memory. The references' had like inputs, and are left out with their warnings. The first steps were stopped after six on purpose, which the DFT code can call a failure.", "run_times": ["relaxations with a learned potential, and not DFT (75 atoms): 21 s on one shared H100.", "search for poses with the learned potential PET-MAD-S 1.6.0 and D3 (75 atoms): 789 s on 16 vCPUs (AMD EPYC).", "r²SCAN+rVV10 first steps from several poses in the DFT code, 2 runs (75 atoms): 228 to 975 s each on 8 vCPUs (AMD EPYC).", "r²SCAN+rVV10 relaxation (75 atoms): 116 s on 8 vCPUs (AMD EPYC).", "r²SCAN+rVV10 single point (75 atoms): 844 s on 8 vCPUs (AMD EPYC).", "rev-vdW-DF2 relaxation (75 atoms): 418 s on 8 vCPUs (AMD EPYC).", "rev-vdW-DF2 single point (75 atoms): 144 s on 8 vCPUs (AMD EPYC).", "vdW-DF2 relaxation (75 atoms): 750 s on 8 vCPUs (AMD EPYC).", "vdW-DF2 single point (75 atoms): 169 s on 8 vCPUs (AMD EPYC)."]}